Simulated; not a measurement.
{"formula": "CrIrSbO6", "space_group": "P4_2nm", "property": "magnetic ground state among collinear orders", "method": {"name": "r²SCAN+U (U = 1 eV on Cr)", "program": "The DFT code, and the DFT code for spin–orbit coupling, in r²SCAN's locally collinear form", "known_error": "On oxides and halides with a U in our tests, it told rightly whether a magnet has a net moment or is an antiferromagnet in 158 of 184, missed measured ordered moments by 0.3 μB on average, and gave an order to 10 of 11 that really have none. Its competing phases and elements may have used any of our builds. Put on one zero, their energies agreed within 0.13 meV per atom in nine of ten, but about one magnetic run in fifty ended in another state."}, "notes": ["The moments are spins alone, and a site's is that within a sphere whose radius is about 0.4 of its atom's shortest bond. That holds only a third to three quarters of a 4d or 5d ion's spin.", "A label such as O2 counts that element's sites, in the structure's order.", "The values with spin–orbit coupling rest on a further run, with no atom moved and the spins started along c. All the others leave it out.", "The magnetic orders were compared without spin–orbit coupling, which is strong on Ir, and can change which is lowest."], "caution": "Some of these results are doubtful; see the notes after them.", "structure": {"cell": {"a": 4.565, "c": 9.314}, "sites": [["Cr", "2a", 0, 0, 0], ["Ir", "2a", 0, 0, 0.3341], ["Sb", "2a", 0, 0, 0.6671], ["O", "4c", 0.1926, 0.1926, 0.1642], ["O", "4c", 0.1951, 0.1951, 0.5014], ["O", "4c", 0.1948, 0.1948, 0.8353]], "relaxed_in": "r²SCAN+U (U = 1 eV on Cr)", "starting_structure": "a calculated one from the Alexandria database"}, "values": {"magnetic_order": "ferrimagnetic", "kind_of_order_is_decided_in_this_method": true, "net_moment_μB_per_formula_unit": 2.0, "magnetisation_T": 0.24, "site_moments_μB": {"Cr": 2.38, "Ir": -0.42, "O2": -0.03, "O3": -0.08}, "with_spin_orbit": {"sizes_of_spin_moments_μB": {"Cr": 2.38, "Ir": 0.36}, "net_spin_moment_μB_per_formula_unit": 2.13}, "without_it_on_the_same_k_points": {"sizes_of_spin_moments_μB": {"Cr": 2.38, "Ir": 0.42}, "net_spin_moment_μB_per_formula_unit": 2.0}, "list_of_orders": [{"order": "parallel spins on Cr with Ir opposed", "energy_meV_per_magnetic_atom": 0}, {"order": "spins opposed in none of the Cr–Cr pairs at 4.57 Å and half at 5.67 Å", "energy_meV_per_magnetic_atom": 12.4}, {"order": "spins opposed in none of the Cr–Cr pairs at 4.57 Å and all at 5.67 Å", "energy_meV_per_magnetic_atom": 25}, {"order": "spins opposed in all of the Cr–Cr pairs at 4.57 Å and half at 5.67 Å", "energy_meV_per_magnetic_atom": 35}]}, "ground_state": {"method": "r²SCAN+U", "program": "The DFT code, and the DFT code for spin–orbit coupling, in r²SCAN's locally collinear form", "energy_above_hull_meV_per_atom": 35}, "notes_on_the_results": {"notes": ["By their coarse meshes of k-points, the list's energies can be several meV off.", "This is the lowest state found from nine collinear starts. The list's distances and energies, per Cr, are from rougher runs with fewer k-points, on the structure relaxed from parallel spins. With the two compared states relaxed and with the full k-points, the best other state of short period whose large spins aren't parallel (spins opposed in none of the pairs at 4.57 Å and all at 5.67 Å) lies 24 meV per Cr higher. An order that turns over less often, as with two layers up and two down, or unevenly, as with one spin in four, lies closer to parallel spins, at +12.2 meV per Cr with the full k-points, but isn't counted as the best other state. The list leaves out further states, from +43 up.", "The electrons with a U may settle in several states, and this is the lowest that a search found in this cell.", "The crystal has moments on Ir, which has no U, and in our tests on such compounds the gap in r²SCAN+U was typically a third of HSE06's.", "That build's U acts on slightly different orbitals, and its runs started from the ground state's moments, but not from its filling of the orbitals. The two runs' gaps are 0.41 eV with the coupling and 0.34 eV without it. The gap with the coupling is given as it stands, so its difference from the ground state's own gap includes the change of PAW data.", "With spin–orbit coupling, Ir's spin density can point many ways within each atom, and r²SCAN has no unique form for that. The run with it takes the locally collinear form, which follows the spin's direction at each point. The gap and Ir's spin can depend strongly on that choice, and on the code. The projected form, which is the DFT code's default and takes only the spin along one axis, tends to give narrower gaps, and the multicollinear form wider ones. None is known to be the most accurate.", "The integral of the spin density's size, whatever its direction, is 3.87 μB per formula unit with the coupling and 3.87 without it."]}}